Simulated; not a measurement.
{"material": "amorphous MgO on InP", "family": "amorphous insulators on silicon, germanium and other cubic channels", "design": {"channel": "InP", "host": "Mg", "guest": null, "share": 0.4, "nitrogen": 0}, "what": "one periodic stack of amorphous MgO and InP(001), with two interfaces", "formula": "In48Mg91O103P40", "method": "A stack is periodic, with two abrupt interfaces on InP(001), and has no native oxide, interlayer, hydrogen or fixed charge. Both of the channel's faces end in In. The insulator has just enough extra anions to take the electrons of the faces' cut bonds. The insulator was melted and quenched between the faces by the learned potential PET-MAD, with every mass set to 25 u, under restraints that keep the channel whole, its back bonds free of anions, the anions apart and the film unpolarised. Then r²SCAN relaxed it for up to about eight steps at one k-point, with the channel's inner planes held, and lined up the two sides by the potentials at their atoms. The insulator's edges are medians over 6 cells of the glass alone, which PET-MAD quenched and r²SCAN relaxed. They are from PBE0 with 1/ε∞ of exact exchange, in one snapshot of PET-MAD's zero-point and 300 K vibrations. The channel's edges are HSE06's at r²SCAN's lattice, with the valence edge raised as spin–orbit coupling raises r²SCAN's. The code is our DFT code, but for the channel's lattice and spin–orbit shift and the glass's ε∞, which are VASP's.", "check_against_measurements": {"summary": "This method failed its check, against internal photoemission from one group on 12 channels and photoemission from seven groups on silicon. Between channels, a change in the insulator's conduction edge over the channel's valence edge was 0.68 eV off (root mean square), where 0.5 was allowed and predicting no change gives 0.70. A change of insulator was 0.69 eV off for electrons, against 0.64, and 0.87 for holes, against 0.92. Without silica, both were about twice as far off as predicting no change. Against internal photoemission, the conduction edges of insulators other than silica lay 0.5 eV too low on silicon, on average, and 0.5 eV too high on germanium. Barriers for holes were 0.7 eV too high on average, and Al₂O₃'s and HfO₂'s on silicon 0.9 to 2.3 eV too high. Nine of the alloy channels weren't compared, SiGe among them. The channel's gap, which the barrier for electrons subtracts, is unchecked, as are the density, the permittivity and the bonds.", "properties": {}}, "caveats": ["The potential feels no long-range field, and it sets where the ions near the interface end up, and so the interface's dipole. Melting eight pairs again in r²SCAN moved their mean barriers by up to 0.7 eV, and the standard errors leave that out.", "A stack has a gap if r²SCAN gives it over 0.3 eV at its one k-point. The others are averaged in, and the mean is unsound if they are the majority.", "By our own rule, a cell is partly crystallised if its cations' strongest Bragg peak is over half a perfect crystal's. Glassy ones have 0.15 to 0.4 of it, and some lie between.", "The hybrid's gaps of these glasses can miss those of real films by about 2 eV either way. Silica's is 9.9 eV against a measured 8.9 (Afanas'ev and Stesmans, 2000)."], "this_stack": {"electron_barrier_ev": 2.569, "hole_barrier_ev": 1.762, "r2scan_gap_at_one_k_point_ev": 1.308}, "mean_of_all_stacks": {"electron_barrier_ev": 2.18, "hole_barrier_ev": 2.151, "percent_with_a_gap": 100.0}, "partly_crystallised": false, "strongest_bragg_peak_of_the_cations": 0.146, "mean_atom_of_the_channel_faces": {"bonds_to_insulator_anions": 2.125, "bonds_to_insulator_cations": 0.75, "bonds_along_the_face": 0.0, "share_with_under_four_bonds": 0.062}, "largest_force_left_ev_angstrom": 0.044, "quench_ps": 13.8, "structure_from_learned_potential": {"lattice_angstrom": [[11.81, 0.0, 0.0], [0.0, 11.81, 0.0], [0.0, 0.0, 34.031]], "sites_fractional": [["In", 0.0106, 0.996, 0.4336], ["In", 0.2812, 0.2649, 0.4309], ["In", 0.9859, 0.4981, 0.4339], ["In", 0.2862, 0.7979, 0.4346], ["In", 0.5258, 0.9817, 0.4438], ["In", 0.7712, 0.2797, 0.4296], ["In", 0.5018, 0.5015, 0.4387], ["In", 0.7855, 0.7707, 0.4357], ["P", 0.1285, 0.3779, 0.3935], ["P", 0.3992, 0.1205, 0.394], ["P", 0.1382, 0.8849, 0.3892], ["P", 0.3837, 0.6387, 0.3948], ["P", 0.6247, 0.3847, 0.3907], ["P", 0.8829, 0.1281, 0.3919], ["P", 0.6392, 0.8743, 0.3928], ["P", 0.881, 0.6322, 0.3892], ["In", 0.0063, 0.2542, 0.3474], ["In", 0.2631, 0.0124, 0.347], ["In", 0.0079, 0.7562, 0.3465], ["In", 0.2545, 0.508, 0.3496], ["In", 0.5048, 0.2532, 0.3473], ["In", 0.7543, 0.006, 0.3475], ["In", 0.5061, 0.7538, 0.3477], ["In", 0.7524, 0.5054, 0.3468], ["P", 0.125, 0.125, 0.3037], ["P", 0.375, 0.375, 0.3037], ["P", 0.125, 0.625, 0.3037], ["P", 0.375, 0.875, 0.3037], ["P", 0.625, 0.125, 0.3037], ["P", 0.875, 0.375, 0.3037], ["P", 0.625, 0.625, 0.3037], ["P", 0.875, 0.875, 0.3037], ["In", 0.0, 0.0, 0.2603], ["In", 0.25, 0.25, 0.2603], ["In", 0.0, 0.5, 0.2603], ["In", 0.25, 0.75, 0.2603], ["In", 0.5, 0.0, 0.2603], ["In", 0.75, 0.25, 0.2603], ["In", 0.5, 0.5, 0.2603], ["In", 0.75, 0.75, 0.2603], ["P", 0.125, 0.375, 0.2169], ["P", 0.375, 0.125, 0.2169], ["P", 0.125, 0.875, 0.2169], ["P", 0.375, 0.625, 0.2169], ["P", 0.625, 0.375, 0.2169], ["P", 0.875, 0.125, 0.2169], ["P", 0.625, 0.875, 0.2169], ["P", 0.875, 0.625, 0.2169], ["In", 0.0, 0.25, 0.1735], ["In", 0.25, 0.0, 0.1735], ["In", 0.0, 0.75, 0.1735], ["In", 0.25, 0.5, 0.1735], ["In", 0.5, 0.25, 0.1735], ["In", 0.75, 0.0, 0.1735], ["In", 0.5, 0.75, 0.1735], ["In", 0.75, 0.5, 0.1735], ["P", 0.125, 0.125, 0.1301], ["P", 0.375, 0.375, 0.1301], ["P", 0.125, 0.625, 0.1301], ["P", 0.375, 0.875, 0.1301], ["P", 0.625, 0.125, 0.1301], ["P", 0.875, 0.375, 0.1301], ["P", 0.625, 0.625, 0.1301], ["P", 0.875, 0.875, 0.1301], ["In", 0.0069, 0.993, 0.0866], ["In", 0.2446, 0.2541, 0.0823], ["In", 0.0069, 0.4953, 0.0842], ["In", 0.2471, 0.7508, 0.087], ["In", 0.4961, 0.0025, 0.0871], ["In", 0.7468, 0.253, 0.0891], ["In", 0.502, 0.495, 0.0881], ["In", 0.7638, 0.7413, 0.0875], ["P", 0.1214, 0.376, 0.0328], ["P", 0.376, 0.1235, 0.0379], ["P", 0.1342, 0.8773, 0.0391], ["P", 0.3569, 0.6047, 0.0478], ["P", 0.6298, 0.376, 0.0438], ["P", 0.8691, 0.1196, 0.0481], ["P", 0.6268, 0.8645, 0.0482], ["P", 0.889, 0.6269, 0.0403], ["In", 0.9747, 0.2413, 0.9996], ["In", 0.2914, 0.9664, 0.9944], ["In", 0.0221, 0.7425, 0.9941], ["In", 0.2552, 0.5185, 0.9855], ["In", 0.4946, 0.2671, 0.9984], ["In", 0.7135, 0.0232, 0.0113], ["In", 0.5085, 0.713, 0.015], ["In", 0.7625, 0.4949, 0.9991], ["Mg", 0.3783, 0.7462, 0.8223], ["O", 0.4783, 0.4619, 0.785], ["O", 0.3806, 0.1422, 0.9015], ["Mg", 0.0863, 0.2225, 0.7213], ["O", 0.4386, 0.7912, 0.905], ["O", 0.3868, 0.7088, 0.7671], ["O", 0.2923, 0.6241, 0.5508], ["Mg", 0.7224, 0.0318, 0.8711], ["O", 0.4253, 0.6767, 0.6335], ["O", 0.3908, 0.9064, 0.8397], ["O", 0.0369, 0.5841, 0.4848], ["O", 0.2231, 0.0211, 0.6476], ["O", 0.755, 0.5072, 0.6265], ["Mg", 0.622, 0.8373, 0.522], ["Mg", 0.0647, 0.6764, 0.9096], ["Mg", 0.228, 0.4666, 0.574], ["O", 0.3677, 0.596, 0.9436], ["Mg", 0.846, 0.8343, 0.6603], ["O", 0.8811, 0.0645, 0.7452], ["O", 0.982, 0.4725, 0.6517], ["O", 0.0488, 0.0821, 0.4842], ["Mg", 0.2531, 0.0899, 0.5955], ["Mg", 0.3812, 0.9565, 0.8961], ["O", 0.3153, 0.6146, 0.8485], ["O", 0.4021, 0.4148, 0.5575], ["O", 0.0141, 0.8416, 0.5384], ["O", 0.6589, 0.7703, 0.6381], ["Mg", 0.6625, 0.5789, 0.848], ["O", 0.6195, 0.9879, 0.4948], ["O", 0.6607, 0.9267, 0.8245], ["O", 0.0688, 0.9225, 0.7004], ["O", 0.3031, 0.5052, 0.7119], ["O", 0.8865, 0.053, 0.5449], ["O", 0.5854, 0.7871, 0.7212], ["O", 0.2575, 0.9294, 0.9364], ["Mg", 0.7124, 0.2325, 0.6111], ["Mg", 0.3268, 0.3083, 0.9166], ["Mg", 0.6263, 0.9558, 0.7119], ["O", 0.4148, 0.3606, 0.8684], ["Mg", 0.6342, 0.1471, 0.5207], ["Mg", 0.8306, 0.7984, 0.9056], ["Mg", 0.9237, 0.316, 0.6648], ["O", 0.5782, 0.3235, 0.6293], ["Mg", 0.8403, 0.1038, 0.6906], ["Mg", 0.3409, 0.3471, 0.5099], ["Mg", 0.9026, 0.4425, 0.9211], ["O", 0.9826, 0.1201, 0.9565], ["Mg", 0.0571, 0.8188, 0.8084], ["Mg", 0.3232, 0.8179, 0.5259], ["Mg", 0.9908, 0.9743, 0.9242], ["Mg", 0.9005, 0.4511, 0.5975], ["Mg", 0.5243, 0.7552, 0.5944], ["O", 0.8492, 0.3397, 0.9696], ["Mg", 0.5912, 0.3405, 0.8001], ["O", 0.0714, 0.3826, 0.7198], ["Mg", 0.4248, 0.8401, 0.7353], ["O", 0.4777, 0.7679, 0.5374], ["Mg", 0.546, 0.1343, 0.9191], ["Mg", 0.3446, 0.0662, 0.5075], ["O", 0.6256, 0.1287, 0.9745], ["Mg", 0.3782, 0.5347, 0.6601], ["Mg", 0.6765, 0.6358, 0.9342], ["O", 0.0491, 0.512, 0.5747], ["O", 0.2235, 0.1365, 0.7396], ["Mg", 0.9583, 0.011, 0.8415], ["Mg", 0.4032, 0.2073, 0.8453], ["Mg", 0.7308, 0.6929, 0.7305], ["O", 0.651, 0.0621, 0.7535], ["O", 0.4056, 0.988, 0.7626], ["O", 0.8132, 0.5572, 0.9452], ["Mg", 0.3464, 0.4607, 0.8261], ["Mg", 0.9947, 0.461, 0.5245], ["Mg", 0.5468, 0.8496, 0.8602], ["Mg", 0.0904, 0.9974, 0.5364], ["O", 0.8784, 0.7616, 0.7164], ["O", 0.1418, 0.7509, 0.6198], ["O", 0.858, 0.406, 0.4601], ["O", 0.5591, 0.9816, 0.8998], ["Mg", 0.4362, 0.6316, 0.8883], ["Mg", 0.4436, 0.4291, 0.7279], ["O", 0.7408, 0.7445, 0.4927], ["O", 0.9765, 0.8039, 0.9385], ["Mg", 0.4634, 0.585, 0.5394], ["O", 0.1551, 0.6607, 0.962], ["Mg", 0.2514, 0.652, 0.737], ["Mg", 0.2809, 0.6753, 0.6057], ["Mg", 0.0162, 0.2029, 0.9088], ["O", 0.7674, 0.5382, 0.7101], ["Mg", 0.9012, 0.1464, 0.4991], ["O", 0.7943, 0.6818, 0.8619], ["O", 0.7486, 0.8427, 0.5638], ["Mg", 0.5496, 0.8634, 0.941], ["O", 0.7374, 0.3178, 0.7696], ["Mg", 0.4896, 0.1944, 0.6598], ["Mg", 0.7909, 0.4837, 0.7643], ["Mg", 0.7767, 0.0051, 0.7864], ["O", 0.5993, 0.5885, 0.9844], ["O", 0.057, 0.7185, 0.8536], ["O", 0.5293, 0.5217, 0.6881], ["Mg", 0.6636, 0.4299, 0.6698], ["O", 0.6619, 0.2971, 0.5553], ["O", 0.7516, 0.2053, 0.4842], ["Mg", 0.7895, 0.2694, 0.8551], ["Mg", 0.9614, 0.1927, 0.5743], ["O", 0.8609, 0.9503, 0.8862], ["O", 0.2669, 0.1362, 0.8279], ["Mg", 0.1392, 0.1351, 0.7919], ["Mg", 0.8606, 0.5773, 0.6652], ["O", 0.1822, 0.409, 0.5189], ["O", 0.571, 0.3296, 0.9437], ["O", 0.8163, 0.4906, 0.5429], ["Mg", 0.0539, 0.0239, 0.653], ["O", 0.6828, 0.4042, 0.8448], ["Mg", 0.2874, 0.9823, 0.8051], ["O", 0.4258, 0.8423, 0.983], ["Mg", 0.4854, 0.2839, 0.5782], ["O", 0.4009, 0.1635, 0.6107], ["Mg", 0.8701, 0.2059, 0.776], ["Mg", 0.2124, 0.1276, 0.8818], ["Mg", 0.1977, 0.5785, 0.5057], ["Mg", 0.5417, 0.0269, 0.7949], ["Mg", 0.749, 0.6857, 0.5985], ["O", 0.6869, 0.1921, 0.8933], ["O", 0.2669, 0.2034, 0.4885], ["Mg", 0.0012, 0.6519, 0.7421], ["O", 0.7022, 0.6319, 0.7847], ["O", 0.1714, 0.4451, 0.82], ["Mg", 0.9459, 0.9116, 0.7385], ["O", 0.9428, 0.5345, 0.7867], ["Mg", 0.4961, 0.053, 0.5814], ["O", 0.4753, 0.9103, 0.6072], ["O", 0.212, 0.7424, 0.4858], ["O", 0.373, 0.9232, 0.4684], ["O", 0.7526, 0.968, 0.6746], ["Mg", 0.044, 0.7533, 0.4911], ["Mg", 0.7902, 0.3438, 0.5177], ["O", 0.1681, 0.2812, 0.9017], ["O", 0.9949, 0.1659, 0.6764], ["Mg", 0.5755, 0.3806, 0.8873], ["O", 0.0264, 0.2457, 0.7813], ["O", 0.6912, 0.7953, 0.9348], ["Mg", 0.3765, 0.9427, 0.6518], ["O", 0.5739, 0.544, 0.9013], ["O", 0.6631, 0.0721, 0.5982], ["O", 0.0632, 0.0654, 0.8822], ["Mg", 0.1236, 0.2423, 0.5164], ["Mg", 0.7231, 0.2495, 0.947], ["Mg", 0.1507, 0.7931, 0.6756], ["Mg", 0.53, 0.6269, 0.78], ["O", 0.4719, 0.1479, 0.534], ["O", 0.9023, 0.7002, 0.626], ["O", 0.1135, 0.6455, 0.6991], ["O", 0.4876, 0.2629, 0.7164], ["O", 0.1182, 0.1468, 0.5668], ["Mg", 0.6528, 0.2195, 0.7298], ["O", 0.757, 0.2531, 0.684], ["O", 0.1323, 0.7002, 0.7772], ["Mg", 0.0866, 0.3912, 0.8675], ["Mg", 0.6618, 0.4526, 0.5827], ["O", 0.9273, 0.3175, 0.8828], ["Mg", 0.5534, 0.6852, 0.6722], ["O", 0.9379, 0.9417, 0.6225], ["Mg", 0.0619, 0.4087, 0.7761], ["O", 0.3037, 0.848, 0.6965], ["O", 0.2324, 0.5209, 0.6303], ["O", 0.8275, 0.1217, 0.8264], ["O", 0.5107, 0.0243, 0.6768], ["O", 0.1139, 0.9715, 0.8034], ["O", 0.5369, 0.694, 0.8365], ["Mg", 0.1485, 0.4841, 0.6852], ["O", 0.6166, 0.6099, 0.5685], ["O", 0.3731, 0.3964, 0.4562], ["Mg", 0.2188, 0.9946, 0.7083], ["Mg", 0.7582, 0.7786, 0.8157], ["Mg", 0.0038, 0.8082, 0.5951], ["Mg", 0.6198, 0.9452, 0.6365], ["O", 0.9581, 0.2881, 0.5248], ["O", 0.5615, 0.5462, 0.4915], ["Mg", 0.0672, 0.5961, 0.6239], ["Mg", 0.4944, 0.4892, 0.9529], ["O", 0.9268, 0.8577, 0.4619], ["Mg", 0.1632, 0.6133, 0.8263], ["O", 0.8927, 0.8709, 0.7962], ["Mg", 0.3955, 0.1556, 0.7498], ["O", 0.2624, 0.971, 0.5455], ["O", 0.5031, 0.1924, 0.8016], ["Mg", 0.9332, 0.6026, 0.8435], ["Mg", 0.3165, 0.7589, 0.9445], ["O", 0.0144, 0.5274, 0.8901], ["Mg", 0.8574, 0.8756, 0.5201], ["Mg", 0.7038, 0.5948, 0.5161], ["O", 0.8728, 0.2841, 0.6089], ["Mg", 0.8059, 0.9848, 0.5884], ["O", 0.3654, 0.3745, 0.9696]]}, "structure_after_r2scan": {"lattice_angstrom": [[11.81, 0.0, 0.0], [0.0, 11.81, 0.0], [0.0, 0.0, 34.031]], "sites_fractional": [["In", 0.003, 0.9935, 0.4334], ["In", 0.2744, 0.2609, 0.4305], ["In", 0.9783, 0.4959, 0.4336], ["In", 0.2792, 0.796, 0.4351], ["In", 0.521, 0.9793, 0.4457], ["In", 0.7632, 0.2775, 0.4291], ["In", 0.4949, 0.4979, 0.4387], ["In", 0.7762, 0.7685, 0.436], ["P", 0.1237, 0.377, 0.3935], ["P", 0.3968, 0.1181, 0.3946], ["P", 0.1335, 0.884, 0.3891], ["P", 0.379, 0.6375, 0.3951], ["P", 0.6194, 0.3847, 0.3899], ["P", 0.8779, 0.1273, 0.3915], ["P", 0.6327, 0.8742, 0.3928], ["P", 0.8759, 0.6323, 0.3891], ["In", 0.0037, 0.2521, 0.3477], ["In", 0.2614, 0.0105, 0.3478], ["In", 0.0056, 0.7543, 0.347], ["In", 0.2523, 0.5061, 0.3503], ["In", 0.5016, 0.2503, 0.3477], ["In", 0.7512, 0.0031, 0.3479], ["In", 0.5035, 0.7516, 0.3483], ["In", 0.7506, 0.5036, 0.3471], ["P", 0.125, 0.125, 0.3037], ["P", 0.375, 0.375, 0.3037], ["P", 0.125, 0.625, 0.3037], ["P", 0.375, 0.875, 0.3037], ["P", 0.625, 0.125, 0.3037], ["P", 0.875, 0.375, 0.3037], ["P", 0.625, 0.625, 0.3037], ["P", 0.875, 0.875, 0.3037], ["In", 0.0, 0.0, 0.2603], ["In", 0.25, 0.25, 0.2603], ["In", 0.0, 0.5, 0.2603], ["In", 0.25, 0.75, 0.2603], ["In", 0.5, 0.0, 0.2603], ["In", 0.75, 0.25, 0.2603], ["In", 0.5, 0.5, 0.2603], ["In", 0.75, 0.75, 0.2603], ["P", 0.125, 0.375, 0.2169], ["P", 0.375, 0.125, 0.2169], ["P", 0.125, 0.875, 0.2169], ["P", 0.375, 0.625, 0.2169], ["P", 0.625, 0.375, 0.2169], ["P", 0.875, 0.125, 0.2169], ["P", 0.625, 0.875, 0.2169], ["P", 0.875, 0.625, 0.2169], ["In", 0.0, 0.25, 0.1735], ["In", 0.25, 0.0, 0.1735], ["In", 0.0, 0.75, 0.1735], ["In", 0.25, 0.5, 0.1735], ["In", 0.5, 0.25, 0.1735], ["In", 0.75, 0.0, 0.1735], ["In", 0.5, 0.75, 0.1735], ["In", 0.75, 0.5, 0.1735], ["P", 0.125, 0.125, 0.1301], ["P", 0.375, 0.375, 0.1301], ["P", 0.125, 0.625, 0.1301], ["P", 0.375, 0.875, 0.1301], ["P", 0.625, 0.125, 0.1301], ["P", 0.875, 0.375, 0.1301], ["P", 0.625, 0.625, 0.1301], ["P", 0.875, 0.875, 0.1301], ["In", 0.0033, 0.9957, 0.0863], ["In", 0.2422, 0.2542, 0.0817], ["In", 0.0038, 0.4962, 0.0838], ["In", 0.2459, 0.7514, 0.0865], ["In", 0.4951, 0.0032, 0.0866], ["In", 0.7453, 0.2525, 0.0884], ["In", 0.4996, 0.497, 0.0875], ["In", 0.7605, 0.7435, 0.0873], ["P", 0.1136, 0.3732, 0.0321], ["P", 0.3709, 0.1215, 0.0373], ["P", 0.1279, 0.8769, 0.0392], ["P", 0.3526, 0.6041, 0.047], ["P", 0.6234, 0.3729, 0.0436], ["P", 0.8601, 0.1144, 0.0467], ["P", 0.6211, 0.8626, 0.0475], ["P", 0.8801, 0.624, 0.0402], ["In", 0.9622, 0.2387, 0.9983], ["In", 0.282, 0.9652, 0.9936], ["In", 0.0118, 0.7421, 0.9953], ["In", 0.2439, 0.5166, 0.9858], ["In", 0.4835, 0.2686, 0.998], ["In", 0.7063, 0.0164, 0.0074], ["In", 0.5033, 0.7135, 0.0126], ["In", 0.7505, 0.4932, 0.9983], ["Mg", 0.3503, 0.7351, 0.8202], ["O", 0.4607, 0.4608, 0.7848], ["O", 0.3595, 0.1352, 0.9014], ["Mg", 0.0702, 0.226, 0.7217], ["O", 0.422, 0.788, 0.9043], ["O", 0.3703, 0.7054, 0.765], ["O", 0.2784, 0.6224, 0.5508], ["Mg", 0.6918, 0.0314, 0.8704], ["O", 0.405, 0.6723, 0.6344], ["O", 0.3608, 0.8935, 0.8386], ["O", 0.0237, 0.5839, 0.4844], ["O", 0.2109, 0.0279, 0.6473], ["O", 0.7433, 0.5036, 0.6267], ["Mg", 0.6126, 0.83, 0.5234], ["Mg", 0.0446, 0.6708, 0.9118], ["Mg", 0.2153, 0.4642, 0.5734], ["O", 0.3534, 0.5949, 0.9442], ["Mg", 0.8729, 0.8493, 0.6684], ["O", 0.8741, 0.0639, 0.7467], ["O", 0.9688, 0.4695, 0.6512], ["O", 0.0379, 0.0794, 0.4841], ["Mg", 0.241, 0.0901, 0.5943], ["Mg", 0.3598, 0.9489, 0.8942], ["O", 0.2943, 0.6068, 0.8496], ["O", 0.3888, 0.4128, 0.5562], ["O", 0.0015, 0.8407, 0.538], ["O", 0.6265, 0.7688, 0.6363], ["Mg", 0.6411, 0.577, 0.8472], ["O", 0.6208, 0.9783, 0.4948], ["O", 0.6404, 0.9239, 0.8224], ["O", 0.0437, 0.9194, 0.6952], ["O", 0.2853, 0.4997, 0.7116], ["O", 0.8659, 0.051, 0.5434], ["O", 0.5718, 0.7863, 0.7214], ["O", 0.2404, 0.9263, 0.9361], ["Mg", 0.6989, 0.2285, 0.6109], ["Mg", 0.3043, 0.3001, 0.9161], ["Mg", 0.6157, 0.9536, 0.7095], ["O", 0.3942, 0.3526, 0.8684], ["Mg", 0.6298, 0.1373, 0.5224], ["Mg", 0.8073, 0.7987, 0.9099], ["Mg", 0.9058, 0.3128, 0.6639], ["O", 0.5655, 0.3218, 0.6284], ["Mg", 0.8289, 0.1001, 0.6918], ["Mg", 0.3269, 0.3473, 0.5087], ["Mg", 0.8868, 0.4361, 0.9208], ["O", 0.9666, 0.1154, 0.9555], ["Mg", 0.0473, 0.8159, 0.8115], ["Mg", 0.3105, 0.8158, 0.5266], ["Mg", 0.9709, 0.9689, 0.9255], ["Mg", 0.8876, 0.4468, 0.597], ["Mg", 0.5025, 0.7527, 0.5953], ["O", 0.8351, 0.3348, 0.9685], ["Mg", 0.5722, 0.3389, 0.799], ["O", 0.0507, 0.3851, 0.7217], ["Mg", 0.409, 0.8387, 0.7341], ["O", 0.4649, 0.7644, 0.537], ["Mg", 0.5244, 0.1284, 0.9189], ["Mg", 0.3321, 0.0636, 0.506], ["O", 0.6138, 0.1225, 0.9723], ["Mg", 0.36, 0.5305, 0.6602], ["Mg", 0.6614, 0.6298, 0.9332], ["O", 0.0341, 0.5114, 0.5736], ["O", 0.207, 0.1374, 0.7385], ["Mg", 0.9144, 0.0041, 0.8455], ["Mg", 0.3798, 0.2, 0.8442], ["Mg", 0.7219, 0.7003, 0.732], ["O", 0.6417, 0.0625, 0.7508], ["O", 0.396, 0.988, 0.7611], ["O", 0.801, 0.5546, 0.9443], ["Mg", 0.3285, 0.4554, 0.8263], ["Mg", 0.9788, 0.459, 0.5237], ["Mg", 0.52, 0.846, 0.8558], ["Mg", 0.0799, 0.9943, 0.5362], ["O", 0.8722, 0.7742, 0.7264], ["O", 0.1254, 0.747, 0.6196], ["O", 0.8503, 0.4034, 0.459], ["O", 0.5397, 0.9774, 0.897], ["Mg", 0.419, 0.6292, 0.8875], ["Mg", 0.4271, 0.4264, 0.7277], ["O", 0.7319, 0.7403, 0.4928], ["O", 0.9582, 0.8018, 0.9401], ["Mg", 0.4521, 0.5823, 0.5393], ["O", 0.14, 0.6582, 0.9624], ["Mg", 0.233, 0.6425, 0.7388], ["Mg", 0.2641, 0.6718, 0.6057], ["Mg", 0.9929, 0.1934, 0.9064], ["O", 0.7587, 0.547, 0.7116], ["Mg", 0.8889, 0.1428, 0.4977], ["O", 0.7712, 0.6826, 0.8652], ["O", 0.7403, 0.8386, 0.5645], ["Mg", 0.5328, 0.8612, 0.9389], ["O", 0.7202, 0.3178, 0.769], ["Mg", 0.4758, 0.1938, 0.6579], ["Mg", 0.7751, 0.4856, 0.7652], ["Mg", 0.7626, 0.0013, 0.7845], ["O", 0.5862, 0.5807, 0.9839], ["O", 0.0376, 0.7164, 0.8565], ["O", 0.5136, 0.5183, 0.6882], ["Mg", 0.6457, 0.4283, 0.6683], ["O", 0.6494, 0.2936, 0.5548], ["O", 0.7392, 0.2027, 0.4831], ["Mg", 0.7654, 0.2683, 0.854], ["Mg", 0.9455, 0.1871, 0.5731], ["O", 0.827, 0.9542, 0.8922], ["O", 0.2446, 0.1207, 0.8278], ["Mg", 0.1197, 0.1254, 0.7904], ["Mg", 0.8471, 0.5743, 0.665], ["O", 0.1685, 0.408, 0.5177], ["O", 0.5587, 0.3307, 0.9447], ["O", 0.804, 0.4846, 0.5425], ["Mg", 0.0438, 0.0329, 0.6502], ["O", 0.6621, 0.4029, 0.8439], ["Mg", 0.2741, 0.9746, 0.8003], ["O", 0.4135, 0.8416, 0.9821], ["Mg", 0.4759, 0.2828, 0.5762], ["O", 0.3891, 0.1638, 0.608], ["Mg", 0.8527, 0.2052, 0.7769], ["Mg", 0.1901, 0.1146, 0.8817], ["Mg", 0.1825, 0.5789, 0.5061], ["Mg", 0.5311, 0.0314, 0.7913], ["Mg", 0.7327, 0.6946, 0.6014], ["O", 0.6592, 0.1939, 0.8918], ["O", 0.2545, 0.202, 0.4878], ["Mg", 0.9858, 0.652, 0.7448], ["O", 0.6877, 0.6346, 0.7863], ["O", 0.1546, 0.4365, 0.8207], ["Mg", 0.9616, 0.9222, 0.7463], ["O", 0.9251, 0.5323, 0.7904], ["Mg", 0.4809, 0.0496, 0.5797], ["O", 0.4542, 0.9098, 0.606], ["O", 0.2, 0.742, 0.4854], ["O", 0.3649, 0.9226, 0.4678], ["O", 0.7454, 0.9634, 0.6727], ["Mg", 0.0309, 0.7534, 0.4906], ["Mg", 0.7766, 0.3388, 0.5175], ["O", 0.1451, 0.2691, 0.9007], ["O", 0.9814, 0.1671, 0.677], ["Mg", 0.5561, 0.374, 0.8867], ["O", 0.0098, 0.2428, 0.7836], ["O", 0.6734, 0.7896, 0.9422], ["Mg", 0.3619, 0.946, 0.6518], ["O", 0.5556, 0.5396, 0.9007], ["O", 0.6484, 0.0687, 0.5957], ["O", 0.0389, 0.0517, 0.8794], ["Mg", 0.1101, 0.2399, 0.5157], ["Mg", 0.7069, 0.2458, 0.9457], ["Mg", 0.1381, 0.7887, 0.6753], ["Mg", 0.5147, 0.6271, 0.7786], ["O", 0.4642, 0.1388, 0.531], ["O", 0.8876, 0.7077, 0.6307], ["O", 0.0972, 0.6449, 0.701], ["O", 0.473, 0.2616, 0.715], ["O", 0.1037, 0.144, 0.5663], ["Mg", 0.6387, 0.2202, 0.7279], ["O", 0.7442, 0.25, 0.6831], ["O", 0.1187, 0.6908, 0.7808], ["Mg", 0.0661, 0.3812, 0.8665], ["Mg", 0.6519, 0.4511, 0.5824], ["O", 0.9043, 0.3111, 0.8822], ["Mg", 0.5358, 0.6824, 0.6728], ["O", 0.9334, 0.9487, 0.6198], ["Mg", 0.0425, 0.4062, 0.7777], ["O", 0.2864, 0.8529, 0.6959], ["O", 0.2151, 0.5177, 0.6299], ["O", 0.7994, 0.1191, 0.8266], ["O", 0.5001, 0.0248, 0.675], ["O", 0.1067, 0.9546, 0.7869], ["O", 0.5122, 0.6882, 0.8355], ["Mg", 0.1283, 0.4821, 0.6857], ["O", 0.6053, 0.6078, 0.5683], ["O", 0.3665, 0.3917, 0.4552], ["Mg", 0.1963, 0.994, 0.7075], ["Mg", 0.7444, 0.7793, 0.8176], ["Mg", 0.9887, 0.8084, 0.595], ["Mg", 0.6052, 0.9396, 0.6347], ["O", 0.9448, 0.2841, 0.5238], ["O", 0.5524, 0.5426, 0.4916], ["Mg", 0.0532, 0.5922, 0.6231], ["Mg", 0.4789, 0.4864, 0.952], ["O", 0.9161, 0.8574, 0.4613], ["Mg", 0.14, 0.6026, 0.8298], ["O", 0.8818, 0.8798, 0.8049], ["Mg", 0.3785, 0.1541, 0.7469], ["O", 0.2495, 0.9696, 0.5442], ["O", 0.4826, 0.1914, 0.8007], ["Mg", 0.911, 0.6018, 0.846], ["Mg", 0.3013, 0.7565, 0.9445], ["O", 0.0001, 0.5203, 0.89], ["Mg", 0.8443, 0.879, 0.5201], ["Mg", 0.6938, 0.5924, 0.5171], ["O", 0.8592, 0.2803, 0.6079], ["Mg", 0.7938, 0.9817, 0.5895], ["O", 0.3494, 0.3703, 0.9682]]}, "definitions": "The barrier for holes is the channel's valence edge less the insulator's, and that for electrons is the insulator's conduction edge less the channel's. By our own rule, the glass's valence edge passes over one filled level for every 20 anions, which in oxides usually puts it 0.2 to 0.7 eV under the highest, and with nitrogen can put it further. Its conduction edge passes over up to as many empty levels that are spread over fewer than ten atoms.", "run_times": ["r²SCAN and HSE06 on the channel's crystal in our DFT code (8 atoms): 28 s on 16 vCPUs (AMD EPYC).", "melt, quench and vibrations of the glass with PET-MAD, 6 runs (132 atoms): 2,167 to 2,276 s each on 4 vCPUs (AMD EPYC).", "r²SCAN relaxation of the glass in our DFT code, 6 runs (132 atoms): 111 to 925 s each on 16 vCPUs (AMD EPYC, Intel Xeon).", "levels of the glass in our DFT code, once with HSE06 and twice with dielectric-dependent PBE0, 6 runs (132 atoms): 323 to 548 s each on 16 vCPUs (AMD EPYC).", "melt and quench of the insulator on the channel with PET-MAD, 10 runs (282 atoms): 941 to 1,641 s each on 16 vCPUs (AMD EPYC, Intel Xeon).", "r²SCAN relaxation of the stack in our DFT code, 10 runs (282 atoms): 175 to 472 s each on 16 vCPUs (AMD EPYC, Intel Xeon)."]}